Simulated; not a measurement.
{"formula": "Ni2HfAl", "space_group": "Fm-3m", "property": "relaxed structure and ground state", "method": {"name": "PBE", "program": "VASP 6.6.1", "in_general": "The crystal is relaxed with density functional theory in VASP, a plane-wave PAW code, using PBE, a GGA functional, with spin. DFT starts from a learned potential's guess (PET-MAD or PET-OMat) where that lies near the starting structure, and from the starting structure too where the guess goes far. A few collinear magnetic orders are tried wherever a moment survives, and the relaxation keeps the starting symmetry unless such an order lowers it. All this is at 0 K, for perfectly ordered crystals, without zero-point energy, spin–orbit coupling, a Hubbard U or long-range dispersion forces. VASP gives the energies, forces and stresses, and our own optimiser moves the atoms and the cell, with the stress corrected for the finite cutoff."}, "values": {"volume_Å3_per_atom": 14.15, "density_g_per_cm3": 9.47, "formation_energy_eV_per_atom": -0.633, "band_gap_eV": 0.0, "magnetic_order": "none"}, "structure": {"cell": {"a": 6.095}, "sites": [["Ni", "8c", 0.25, 0.25, 0.25], ["Hf", "4a", 0, 0, 0], ["Al", "4b", 0.5, 0.5, 0.5]], "relaxed_in": "PBE", "starting_structure": "a calculated one from the Materials Project", "before_relaxation": {"space_group": "Fm-3m", "cell": {"a": 6.03}, "sites": [["Ni", "8c", 0.25, 0.25, 0.25], ["Hf", "4a", 0, 0, 0], ["Al", "4b", 0.5, 0.5, 0.5]]}}, "notes_on_the_results": {"notes": ["Relaxed Ni₂HfAl: space group Fm-3m, 4 atoms in the primitive cell, 14.15 Å³ per atom, 9.47 g/cm³", "Neighbours: Ni has 4 Al at 2.64 Å, 4 Hf at 2.64 Å and 6 Ni at 3.05 Å. Hf has 8 Ni at 2.64 Å and 6 Al at 3.05 Å. Al has 8 Ni at 2.64 Å and 6 Hf at 3.05 Å.", "Formation energy: −0.633 eV per atom, from ferromagnetic fcc Ni (space group Fm-3m), hcp Hf (space group P6_3/mmc) and fcc Al (space group Fm-3m).", "Magnetism: no moments. No lower state came from starting with parallel spins.", "Band gap (PBE): none, so it is a metal. The density of states at the Fermi level, averaged over about 0.1 eV, is 0.72 per eV per atom."]}, "run_times": {"this_calculation": ["VASP, PBE single point, 3 runs (4 atoms, light settings): from 10 s (432 k-points) to 18 s (432 k-points, spin-polarised) on 16 vCPUs (Intel Xeon), summing to 42 s.", "The learned potential PET-OMat, finite-difference Hessian to precondition DFT's relaxation, 2 runs (4 atoms): 9 to 17 s each on 4 vCPUs.", "VASP, PBE relaxation, 2 runs (4 atoms, 2 steps): 20 s (7×7×7 k-mesh) and 31 s (2,000 k-points) on 16 vCPUs (Intel Xeon).", "VASP, PBE single point with band energies (4 atoms, 9×9×9 k-mesh, bands at 72 k-points): 23 s on 16 vCPUs (Intel Xeon).", "Together these used 33 vCPU-minutes."]}}